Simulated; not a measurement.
{"formula": "Na2SrZn2O4", "space_group": "C2/m", "property": "relaxed structure and formation energy", "method": {"name": "r²SCAN", "program": "dft", "known_error": "On oxides and halides in our tests, it missed measured formation enthalpies by 0.07 eV per atom and volumes by 1% on average. Its competing phases and elements may have used any of our builds. Put on one zero, their energies agreed within 0.13 meV per atom in nine of ten, but about one magnetic run in fifty ended in another state."}, "notes": ["A learned potential took the relaxation's first steps, and DFT finished it. No distortion of lower symmetry was looked for, except any that an order of spins or orbitals brings, so the crystal may be unstable against one.", "The hull is built from a list of measured and predicted phases of these elements, in the same method. Most of those were relaxed by a learned potential and then loosely by DFT, which in a few left the potential's cell as it was.", "A label such as O1 counts that element's sites, in the structure's order.", "The formation energy is relative to bcc Na, fcc Sr (ferromagnetic in r²SCAN, unlike the real metal; the moments lower that metal by about 8 meV per Sr atom), hcp Zn and O₂ molecules.", "Our list of phases has no other structure of this formula, so none was compared.", "The gap of an oxide of Zn, Cd, In or tetravalent Sn in r²SCAN is often half the real one."], "values": {"formation_energy_eV_per_atom": -1.848, "energy_above_hull_meV_per_atom": 47, "cohesive_energy_eV_per_atom": 3.88, "band_gap_eV": 2.23, "gap_is_direct": false, "least_direct_gap_eV": 2.29, "density_g_per_cm3": 4.18, "volume_Å3_per_atom": 14.49, "magnetic_order": "none", "dimensions_of_bonding": 3, "is_polar": false, "nearest_neighbours_Å": {"Zn–O": 1.88, "Na–O": 2.36, "Sr–O": 2.48}, "neighbours": {"Na": "5 O (2 at 2.36, 2 at 2.54 and 1 at 2.66 Å) [NaO₅ square pyramid]", "Sr": "6 O (2 at 2.48 and 4 at 2.49 Å) [SrO₆ octahedron, angles 81 to 99°]", "Zn": "4 O (1 at 1.88, 1 at 1.91 and 2 at 2.17 Å, the nearest two 149° apart) [ZnO₄, with angles of 94, 104, 105 and 149°]", "O1": "3 Zn (1 at 1.91 and 2 at 2.17 Å), 1 Sr at 2.48 Å and 2 Na at 2.54 Å", "O2": "1 Zn at 1.88 Å, 3 Na (2 at 2.36 and 1 at 2.66 Å) and 2 Sr at 2.49 Å"}, "shortest_distances_of_other_pairs_Å": {"Zn–Zn": 2.8, "Sr–Zn": 3.1, "Na–Zn": 3.17, "Na–Sr": 3.37, "Na–Na": 3.37, "Sr–Sr": 3.44}, "lowest_mixture_of_other_formulas": [{"formula": "Na2Zn2O3", "space_group": "P4_32_12", "share_of_atoms": 0.778, "formation_energy_eV_per_atom": -1.585, "structure_is_from": "the Materials Project"}, {"formula": "SrO", "space_group": "Fm-3m", "share_of_atoms": 0.222, "formation_energy_eV_per_atom": -2.976, "structure_is_from": "the Materials Project"}], "energy_above_that_mixture_meV_per_atom": 47}, "structure": {"cell": {"a": 11.215, "b": 3.436, "c": 8.399, "beta": 126.31}, "sites": [["Na", "4i", 0.1781, 0, 0.7886], ["Sr", "2a", 0, 0, 0], ["Zn", "4i", 0.3694, 0, 0.6229], ["O", "4i", 0.2316, 0, 0.3412], ["O", "4i", 0.4336, 0, 0.149]], "relaxed_in": "r²SCAN", "before_relaxation": {"source": "a calculated one from the Alexandria database", "space_group": "C2/m", "cell": {"a": 11.418, "b": 3.493, "c": 8.51, "beta": 126.44}, "sites": [["Na", "4i", 0.1765, 0, 0.7881], ["Sr", "2a", 0, 0, 0], ["Zn", "4i", 0.3686, 0, 0.6232], ["O", "4i", 0.2322, 0, 0.3399], ["O", "4i", 0.4342, 0, 0.1478]]}}, "notes_on_the_results": {"notes": ["Through its 5 O, Na shares edges with 4 Na, 3 Sr and 1 Zn, and corners with 2 Sr and 7 Zn. Through its 6 O, Sr shares edges with 6 Na, 2 Sr and 4 Zn, and corners with 4 Na and 2 Zn. Through its 4 O, Zn shares edges with 1 Na, 2 Sr and 2 Zn, and corners with 7 Na, 1 Sr and 2 Zn (Zn–O–Zn 104°).", "No moments survive from a start with parallel spins.", "The band gap is indirect, from a point near k = (0, 0.17, 0) to Γ. The least direct gap lies at Γ. Here k is in the reciprocal axes of the conventional cell."]}, "run_times": {"relaxation_and_ground_state": ["The learned potential PET-MAD, first guess at the structure, which DFT may not use (9 atoms): 13 s on 4 vCPUs (AMD EPYC).", "r²SCAN single point, 2 runs (9 atoms): 7 s (300 k-points) and 10 s (81 k-points, spin-polarised) on 4 vCPUs.", "r²SCAN relaxation (9 atoms, 81 k-points, 6 steps): 9 s on 4 vCPUs (Intel Xeon).", "r²SCAN single point with band energies, 3 runs (9 atoms, 81 k-points): from 6 s (bands at 15 k-points) to 13 s (bands at 157 k-points) on 4 vCPUs (Intel Xeon), summing to 28 s.", "Together these used 4.5 vCPU-minutes."]}}